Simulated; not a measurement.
{"property": "core-level binding energies and their shifts (XPS)", "surface": "bare Ag(111)", "species": "What this step leaves on the surface.", "step": "Dissociative adsorption, on bare Ag(111): N₂H₄ dissociates at a bond to H", "equation": "N₂H₄ → NHNH₂* + H*", "notation": "A star marks what is bound to the surface.", "molecules": ["N₂H₄, hydrazine"], "structure_from": "r²SCAN+rVV10 in our DFT code relaxed it, after a search with a learned potential. In that functional the step's energy is +0.20 eV, where a negative one is downhill. That doesn't show that the step occurs, and the product may have lower forms.", "series": ["Core levels after a step on several surfaces: N₂H₄ dissociates at a bond to H, changing the surface", "Core levels after a step on bare Ag(111): HY dissociates at a bond to H, changing the molecule HY"], "slab": "The slab was cut from the bulk crystal, with 4 atomic layers. The lowest 2 are held at the bulk's places. Here its cell has 64 Ag, 2 N and 4 H in all, on 1.15 nm², which makes 0.87 of the added species per nm².", "definition": "A binding energy is the energy that takes one electron out of that atom's core shell, with the other electrons relaxed and the nuclei held, as in the main line of an X-ray photoelectron spectrum (XPS). It counts from the Fermi level. For a shift from a gas, the clean face's work function is added. A shift is this line less the other, so that a positive one is a higher binding energy. Its initial-state part is the change in the depth of the shell's Kohn–Sham level without a hole, and its final-state part is the rest, which is negative where the hole is better screened. Satellites, multiplets and vibrations are left out.", "method": "Plane-wave PAW DFT in VASP 6.6.1, in r²SCAN, RPBE and PBEsol, all on that one structure, with a cutoff of 450 eV, real-space projectors, Gaussian smearing of 0.15 eV, a shifted 4×4 mesh, and the Coulomb kernel cut off across the vacuum. The PAW files are Ag, N_GW and H. Each energy is the difference of two self-consistent total energies, with and without the hole (ΔSCF). The hole is spherical and has no spin, and the rest of the core is frozen. The runs have no spin. The electron goes to the Fermi level. Our own classical correction, for a charge and its mirror image with the calculated dipole, takes out the repulsion of the hole's periodic images. Charges are Bader's, from critic2, and count the hole's own. They're only a rough guide to a shift, since a hole makes its atom's basin swell, and the border between two atoms of one element moves easily. So a species' gain of Bader electrons overstates what the hole draws from the slab, most of all where its atom is bonded to the surface. A bond here is a distance within about 0.4 Å of the sum of two covalent radii.", "scale": "The calculation gives only differences, so each functional is made to match one measured line of each element, which no shift depends on: N 1s at 405.52 eV in NH3 gas (as given by Jana and Herbert, 2023); Ag 3d5/2 at 368.3 eV from the Fermi level in silver (as given by the X-Ray Data Booklet).", "known_errors": "Our lab check was on faces of metals, clean and with atoms or small molecules. r²SCAN missed 19 measured shifts of the substrate's own top atoms by 0.07 eV on average, or 20% of their mean size (RPBE by 0.06 eV and PBEsol by 0.06 eV), and by 0.1 at most, and had the right sign in 15 of the 15 of 0.2 eV or more. It missed 34 binding energies by 0.20 eV on average, or 0.05% (RPBE by 0.26 eV and PBEsol by 0.27 eV), and by 0.7 at most. In a change of those from one species or surface to another it missed by 0.29 eV, or 23% of the changes' mean size. That met our own marks. On the molecules by which we chose the PAW files, r²SCAN's shifts differed on average from those of all-electron PySCF, whose whole core relaxes, by 0.04 eV for N (1%; 8 molecules; 0.02 eV in the final-state part alone) and 0.03 eV for Ag (5%; 3 molecules; 0.08 eV in the final-state part alone). In tests on Al, Cu or Ru, a line moved by 0.02 eV on average and 0.07 at most with the holes twice as far apart, at the same coverage (6 holes, in PBEsol); by 0.01 eV on average and 0.02 at most with a finer k-mesh (6 holes, in PBEsol); by 0.04 eV on average and 0.14 at most with a cutoff of 600 eV and exact projectors (6 holes, in r²SCAN). At the top of a tall species the holes' distance moved one by 0.11 eV. No thicker slab of a metal was tested. No shift of a surface species from a free molecule was checked against measurements, and such a one also has the error of the face's vacuum level. The lines are for this coverage, and include the field of the species in the other cells. In three PBEsol tests outside metals, a quarter of the coverage moved a line by 0.14 to 0.37 eV, or 14 to 27% of the species' change to the vacuum level. A line also depends on its structure: bonds 0.02 Å shorter moved one molecule's Hf 4f by 0.22 eV.", "substrate": {"about": "Its own lines are of a hole in a supercell of 64 atoms of the bulk crystal, at the slab's calculated lattice. The scales' crystals have lattices of their own, so even a pure metal's line can differ a little from the one that sets its scale.", "binding_energy_eV": {"Ag 3d5/2": {"r²SCAN": 368.31, "RPBE": 368.31, "PBEsol": 368.31}}, "clean_face's_work_function_eV": {"r²SCAN": 4.43, "RPBE": 4.24, "PBEsol": 4.59}, "work_function_with_the_species_in_r²SCAN_eV": 3.87}, "lines": [{"line": "N 1s", "atom": "N1", "which_is": "N in H3N2, bonded to H and N, and to 2 Ag of the surface", "atoms_like_it_with_itself": 1, "bond_lengths_ang": {"H": [1.02], "N": [1.45], "surface Ag": [2.21, 2.27]}, "height_over_the_clean_face's_outermost_heavy_atom_ang": 1.7, "binding_energy_eV": {"r²SCAN": 397.92, "RPBE": 397.97, "PBEsol": 398.1}, "shifts": [{"from": "free N2H4's N bonded to 2 H and N", "eV": {"r²SCAN": -3.6, "RPBE": -3.71, "PBEsol": -3.31}, "initial-state_part_in_r²SCAN_eV": 0.56, "final-state_part_in_r²SCAN_eV": -4.16}], "in_r²SCAN": {"bader_charge_without_and_with_the_hole_e": [-0.78, -0.84], "species'_gain_of_bader_electrons_with_the_hole": 0.55, "correction_for_the_hole's_images_already_included_eV": -0.02}}, {"line": "N 1s", "atom": "N2", "which_is": "N in H3N2, bonded to 2 H and N, and to Ag of the surface", "atoms_like_it_with_itself": 1, "bond_lengths_ang": {"H": [1.02, 1.02], "N": [1.45], "surface Ag": [2.33]}, "height_over_the_clean_face's_outermost_heavy_atom_ang": 2.1, "binding_energy_eV": {"r²SCAN": 399.88, "RPBE": 399.88, "PBEsol": 399.9}, "shifts": [{"from": "free N2H4's N bonded to 2 H and N", "eV": {"r²SCAN": -1.65, "RPBE": -1.8, "PBEsol": -1.51}, "initial-state_part_in_r²SCAN_eV": 1.69, "final-state_part_in_r²SCAN_eV": -3.34}], "in_r²SCAN": {"bader_charge_without_and_with_the_hole_e": [-0.82, -0.95], "species'_gain_of_bader_electrons_with_the_hole": 0.5, "correction_for_the_hole's_images_already_included_eV": -0.02}}, {"line": "Ag 3d5/2", "atom": "Ag3", "which_is": "surface Ag bonded to H and 9 Ag, and to N of the species", "atoms_like_it_with_itself": 1, "bond_lengths_ang": {"H": [1.99], "Ag": "2.83 to 3.09", "species N": [2.27]}, "height_over_the_clean_face's_outermost_heavy_atom_ang": 0.1, "binding_energy_eV": {"r²SCAN": 368.01, "RPBE": 368.06, "PBEsol": 368.09}, "shifts": [{"from": "the substrate's own line", "eV": {"r²SCAN": -0.3, "RPBE": -0.26, "PBEsol": -0.23}, "initial-state_part_in_r²SCAN_eV": -0.26, "final-state_part_in_r²SCAN_eV": -0.04}], "in_r²SCAN": {"bader_charge_without_and_with_the_hole_e": [0.2, 0.65], "correction_for_the_hole's_images_already_included_eV": 0.0}}, {"line": "Ag 3d5/2", "atom": "Ag4", "which_is": "surface Ag bonded to H and 9 Ag", "atoms_like_it_with_itself": 2, "bond_lengths_ang": {"H": [1.9], "Ag": "2.83 to 2.94"}, "height_over_the_clean_face's_outermost_heavy_atom_ang": 0.1, "binding_energy_eV": {"r²SCAN": 368.23, "RPBE": 368.26, "PBEsol": 368.27}, "shifts": [{"from": "the substrate's own line", "eV": {"r²SCAN": -0.08, "RPBE": -0.05, "PBEsol": -0.04}, "initial-state_part_in_r²SCAN_eV": -0.1, "final-state_part_in_r²SCAN_eV": 0.02}], "in_r²SCAN": {"bader_charge_without_and_with_the_hole_e": [0.06, 0.47], "correction_for_the_hole's_images_already_included_eV": 0.0}}, {"line": "Ag 3d5/2", "atom": "Ag5", "which_is": "surface Ag bonded to 9 Ag, and to N of the species", "atoms_like_it_with_itself": 2, "bond_lengths_ang": {"Ag": "2.81 to 3.09", "species N": [2.33]}, "height_over_the_clean_face's_outermost_heavy_atom_ang": 0.0, "binding_energy_eV": {"r²SCAN": 368.05, "RPBE": 368.07, "PBEsol": 368.07}, "shifts": [{"from": "the substrate's own line", "eV": {"r²SCAN": -0.26, "RPBE": -0.24, "PBEsol": -0.24}, "initial-state_part_in_r²SCAN_eV": -0.34, "final-state_part_in_r²SCAN_eV": 0.08}], "in_r²SCAN": {"bader_charge_without_and_with_the_hole_e": [0.14, 0.57], "correction_for_the_hole's_images_already_included_eV": 0.0}}], "agreement_of_the_functionals": {"shifts_whose_sign_they_agree_on": 4, "shifts_whose_sign_they_disagree_on": 0, "other_shifts_within_0.1_eV_of_zero_in_one_or_more": 1, "their_mean_span": "0.17 eV, or 14% of the shifts' mean size"}, "clean_face's_top_atoms'_binding_energies_in_r²SCAN_eV": ["Ag bonded to 9 Ag, 0.0 Å deep: 368.14", "Ag bonded to 12 Ag, 2.3 Å deep: 368.39"], "structure": {"about": "In Å, with z along the outward normal. The atoms with lines are numbered, and the rest of the species and the slab's nearest atoms follow.", "cell_ang": [[11.53, 0.0, 0.0], [-5.765, 9.985, 0.0], [0.0, 0.0, 20.0]], "atoms": ["N1 0.00 0.00 0.00", "N2 1.25 0.60 0.42", "Ag3 0.52 -1.55 -1.58", "Ag4 2.01 -3.98 -1.65", "Ag5 2.10 1.10 -1.69", "H -0.53 -0.31 0.82", "H 1.82 -0.08 0.93", "H 1.09 1.40 1.02", "H 2.12 -2.34 -0.71", "Ag -0.97 1.09 -1.66", "Ag 3.44 1.86 -4.04", "Ag 3.46 3.56 -1.71", "Ag 4.92 1.04 -1.72", "Ag -0.91 -3.99 -1.72", "Ag 3.43 -6.43 -1.71", "Ag 0.56 -6.45 -1.71", "Ag 2.00 -5.59 -4.04", "Ag 0.56 -3.10 -4.03", "Ag 1.99 -0.62 -4.02", "Ag 0.56 1.86 -4.02", "Ag 4.90 -3.97 -1.71", "Ag -2.37 -1.49 -1.75", "Ag 0.56 3.56 -1.73", "Ag 3.48 -1.47 -1.68", "Ag -0.86 -0.63 -4.01", "Ag 3.45 -3.13 -4.07"]}, "run_times": ["the ground state of a slab in VASP, in PBEsol and then RPBE and then r²SCAN (70 atoms): 1,469 s on 16 vCPUs (Intel Xeon).", "a core hole of a slab in VASP, in PBEsol and then RPBE and then r²SCAN, 5 runs (70 atoms): 1,276 to 1,734 s each on 16 vCPUs (AMD EPYC, Intel Xeon)."]}